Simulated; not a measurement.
{"formula": "SrCuCrSe3", "space_group": "P2_1/m", "property": "band gap", "method": {"name": "HSE06, without phonons or spin–orbit coupling", "program": "dft", "known_error": "In our tests on 44 magnetic insulators of 3d metals, HSE06 missed the measured gap, mostly an edge of absorption, by 0.7 eV on average, and was usually too wide."}, "notes": ["Whether the gap is direct is judged in the zone of the magnetic cell, which is twice as large as the crystal's primitive cell and folds its bands.", "HSE06 can open a false gap in a magnetic chalcogenide, pnictide or intermetallic compound of V, Cr, Fe, Co or Ni that is really a metal, or make a real gap far too wide: in one of our tests three times the measured one.", "The remaining notes are on the crystal's structure and ground state.", "r²SCAN can choose the wrong magnetic order, or give one to a crystal that really has none."], "values": {"band_gap_eV": 1.04, "gap_type": "direct", "least_direct_gap_eV": 1.04}, "structure": {"cell": {"a": 7.891, "b": 3.911, "c": 8.827, "beta": 105.72}, "sites": [["Sr", "2e", 0.2026, 0.25, 0.2572], ["Cu", "2e", 0.0754, 0.25, 0.585], ["Cr", "2e", 0.6697, 0.25, 0.153], ["Se", "2e", 0.1193, 0.25, 0.8694], ["Se", "2e", 0.5474, 0.25, 0.8554], ["Se", "2e", 0.7501, 0.25, 0.4574]], "relaxed_in": "r²SCAN", "starting_structure": "a calculated one from the Open Quantum Materials Database"}, "ground_state": {"method": "r²SCAN", "program": "dft", "energy_above_hull_meV_per_atom": 40, "band_gap_eV": 0.43, "magnetic_order": "antiferromagnetic"}, "run_times": {"this_property": ["HSE06 single point with band energies (24 atoms, 18 k-points, bands at 8 k-points, spin-polarised): 49 s on 32 vCPUs (AMD EPYC)."]}}